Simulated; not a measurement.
{"material": "amorphous MgSiO₃ on Ge₇Sn", "family": "amorphous insulators on silicon, germanium and other cubic channels", "design": {"channel": "Ge7Sn", "host": "Mg", "guest": "Si", "share": 0.5, "nitrogen": 0}, "what": "one periodic stack of amorphous MgSiO₃ and Ge₇Sn(001), with two interfaces", "formula": "Mg31Sn12Ge76O109Si31", "method": "A stack is periodic, with two abrupt interfaces on Ge₇Sn(001), and has no native oxide, interlayer, hydrogen or fixed charge. The insulator has just enough extra anions to take the electrons of the faces' cut bonds. The channel is an unstrained, ordered cell of eight atoms, and not a random alloy. The insulator was melted and quenched between the faces by the learned potential PET-MAD, with every mass set to 25 u, under restraints that keep the channel whole, its back bonds free of anions, the anions apart and the film unpolarised. Then r²SCAN relaxed it for up to about eight steps at one k-point, with the channel's inner planes held, and lined up the two sides by the potentials at their atoms. The insulator's edges are medians over 6 cells of the glass alone, which PET-MAD quenched and r²SCAN relaxed. They are from PBE0 with 1/ε∞ of exact exchange, in one snapshot of PET-MAD's zero-point and 300 K vibrations. The channel's edges are HSE06's at r²SCAN's lattice, with the valence edge raised as spin–orbit coupling raises r²SCAN's. The code is our DFT code, but for the channel's lattice and spin–orbit shift and the glass's ε∞, which are VASP's.", "check_against_measurements": {"summary": "This method failed its check, against internal photoemission from one group on 12 channels and photoemission from seven groups on silicon. Between channels, a change in the insulator's conduction edge over the channel's valence edge was 0.68 eV off (root mean square), where 0.5 was allowed and predicting no change gives 0.70. A change of insulator was 0.69 eV off for electrons, against 0.64, and 0.87 for holes, against 0.92. Without silica, both were about twice as far off as predicting no change. Against internal photoemission, the conduction edges of insulators other than silica lay 0.5 eV too low on silicon, on average, and 0.5 eV too high on germanium. Barriers for holes were 0.7 eV too high on average, and Al₂O₃'s and HfO₂'s on silicon 0.9 to 2.3 eV too high. Nine of the alloy channels weren't compared, SiGe among them. The channel's gap, which the barrier for electrons subtracts, is unchecked, as are the density, the permittivity and the bonds.", "properties": {}}, "caveats": ["The potential feels no long-range field, and it sets where the ions near the interface end up, and so the interface's dipole. Melting eight pairs again in r²SCAN moved their mean barriers by up to 0.7 eV, and the standard errors leave that out.", "A stack has a gap if r²SCAN gives it over 0.3 eV at its one k-point. The others are averaged in, and the mean is unsound if they are the majority.", "By our own rule, a cell is partly crystallised if its cations' strongest Bragg peak is over half a perfect crystal's. Glassy ones have 0.15 to 0.4 of it, and some lie between.", "The hybrid's gaps of these glasses can miss those of real films by about 2 eV either way. Silica's is 9.9 eV against a measured 8.9 (Afanas'ev and Stesmans, 2000)."], "caution": "Some of these results are doubtful; see the notes after them.", "this_stack": {"electron_barrier_ev": 4.111, "hole_barrier_ev": 3.73, "r2scan_gap_at_one_k_point_ev": 0.401}, "mean_of_all_stacks": {"electron_barrier_ev": 3.908, "hole_barrier_ev": 3.934, "percent_with_a_gap": 70.0}, "partly_crystallised": false, "strongest_bragg_peak_of_the_cations": 0.215, "mean_atom_of_the_channel_faces": {"bonds_to_insulator_anions": 2.062, "bonds_to_insulator_cations": 0.125, "bonds_along_the_face": 0.0, "share_with_under_four_bonds": 0.062}, "largest_force_left_ev_angstrom": 0.149, "quench_ps": 14.1, "structure_from_learned_potential": {"lattice_angstrom": [[11.592, 0.0, 0.0], [0.0, 11.592, 0.0], [0.0, 0.0, 33.281]], "sites_fractional": [["Ge", 0.0479, 0.0178, 0.4374], ["Ge", 0.241, 0.2402, 0.4326], ["Ge", 0.0207, 0.488, 0.4376], ["Ge", 0.2779, 0.7822, 0.4336], ["Ge", 0.4967, 0.9849, 0.4289], ["Ge", 0.8025, 0.2871, 0.4474], ["Ge", 0.5581, 0.5156, 0.4504], ["Ge", 0.7381, 0.7612, 0.4528], ["Ge", 0.1288, 0.372, 0.3893], ["Sn", 0.3822, 0.1297, 0.3863], ["Ge", 0.1379, 0.8808, 0.3893], ["Sn", 0.3888, 0.6076, 0.4007], ["Ge", 0.6516, 0.3814, 0.3993], ["Sn", 0.8767, 0.1204, 0.3988], ["Ge", 0.6354, 0.8615, 0.393], ["Sn", 0.8819, 0.6421, 0.4022], ["Ge", 0.0001, 0.2492, 0.3491], ["Ge", 0.2492, 0.0006, 0.3444], ["Ge", 0.0064, 0.7558, 0.35], ["Ge", 0.2517, 0.4984, 0.3495], ["Ge", 0.5196, 0.2678, 0.3504], ["Ge", 0.7461, 0.996, 0.3504], ["Ge", 0.5021, 0.7471, 0.3503], ["Ge", 0.7597, 0.5073, 0.3516], ["Ge", 0.125, 0.125, 0.3062], ["Ge", 0.375, 0.375, 0.3062], ["Ge", 0.125, 0.625, 0.3062], ["Ge", 0.375, 0.875, 0.3062], ["Ge", 0.625, 0.125, 0.3062], ["Ge", 0.875, 0.375, 0.3062], ["Ge", 0.625, 0.625, 0.3062], ["Ge", 0.875, 0.875, 0.3062], ["Ge", 0.0041, 0.9959, 0.2641], ["Ge", 0.2459, 0.2541, 0.2641], ["Ge", 0.0041, 0.4959, 0.2641], ["Ge", 0.2459, 0.7541, 0.2641], ["Ge", 0.5041, 0.9959, 0.2641], ["Ge", 0.7459, 0.2541, 0.2641], ["Ge", 0.5041, 0.4959, 0.2641], ["Ge", 0.7459, 0.7541, 0.2641], ["Ge", 0.125, 0.375, 0.2191], ["Sn", 0.375, 0.125, 0.2191], ["Ge", 0.125, 0.875, 0.2191], ["Sn", 0.375, 0.625, 0.2191], ["Ge", 0.625, 0.375, 0.2191], ["Sn", 0.875, 0.125, 0.2191], ["Ge", 0.625, 0.875, 0.2191], ["Sn", 0.875, 0.625, 0.2191], ["Ge", 0.0041, 0.2541, 0.1742], ["Ge", 0.2459, 0.9959, 0.1742], ["Ge", 0.0041, 0.7541, 0.1742], ["Ge", 0.2459, 0.4959, 0.1742], ["Ge", 0.5041, 0.2541, 0.1742], ["Ge", 0.7459, 0.9959, 0.1742], ["Ge", 0.5041, 0.7541, 0.1742], ["Ge", 0.7459, 0.4959, 0.1742], ["Ge", 0.125, 0.125, 0.1321], ["Ge", 0.375, 0.375, 0.1321], ["Ge", 0.125, 0.625, 0.1321], ["Ge", 0.375, 0.875, 0.1321], ["Ge", 0.625, 0.125, 0.1321], ["Ge", 0.875, 0.375, 0.1321], ["Ge", 0.625, 0.625, 0.1321], ["Ge", 0.875, 0.875, 0.1321], ["Ge", 0.0005, 0.0001, 0.0917], ["Ge", 0.2607, 0.2371, 0.0885], ["Ge", 0.0059, 0.4934, 0.0878], ["Ge", 0.2448, 0.7509, 0.0868], ["Ge", 0.5101, 0.9897, 0.0869], ["Ge", 0.7417, 0.2572, 0.0906], ["Ge", 0.4853, 0.5104, 0.092], ["Ge", 0.7597, 0.7449, 0.0884], ["Ge", 0.135, 0.3613, 0.0477], ["Sn", 0.3763, 0.0992, 0.0362], ["Ge", 0.1134, 0.8766, 0.0468], ["Sn", 0.3672, 0.6228, 0.0361], ["Ge", 0.6059, 0.3837, 0.0535], ["Sn", 0.885, 0.1386, 0.0461], ["Ge", 0.6432, 0.8709, 0.043], ["Sn", 0.9004, 0.634, 0.0371], ["Ge", 0.0447, 0.2299, 0.9977], ["Ge", 0.2155, 0.9826, 0.991], ["Ge", 0.9828, 0.8368, 0.9863], ["Ge", 0.2521, 0.4523, 0.9948], ["Ge", 0.4836, 0.2787, 0.0031], ["Ge", 0.765, 0.0111, 0.9978], ["Ge", 0.5573, 0.7072, 0.0022], ["Ge", 0.7345, 0.4935, 0.0112], ["Mg", 0.4333, 0.1818, 0.4968], ["O", 0.8553, 0.9124, 0.9707], ["O", 0.8599, 0.4061, 0.6227], ["O", 0.1148, 0.5114, 0.4783], ["O", 0.0039, 0.7664, 0.7857], ["O", 0.588, 0.1358, 0.6289], ["Mg", 0.0431, 0.09, 0.9253], ["O", 0.4565, 0.8641, 0.8927], ["Mg", 0.69, 0.9863, 0.743], ["O", 0.0376, 0.8106, 0.7011], ["Si", 0.8592, 0.0935, 0.6756], ["O", 0.5646, 0.6268, 0.7344], ["O", 0.5103, 0.9996, 0.9554], ["O", 0.7738, 0.3544, 0.9874], ["O", 0.217, 0.7734, 0.4816], ["O", 0.3324, 0.4788, 0.8845], ["Si", 0.8365, 0.691, 0.6446], ["O", 0.6335, 0.9874, 0.8093], ["O", 0.8137, 0.5829, 0.759], ["O", 0.9429, 0.3977, 0.7777], ["Si", 0.4527, 0.9175, 0.6931], ["O", 0.1855, 0.0225, 0.8984], ["O", 0.6078, 0.1544, 0.7371], ["Si", 0.1522, 0.2955, 0.837], ["Si", 0.4472, 0.8851, 0.942], ["Si", 0.3681, 0.6449, 0.5609], ["O", 0.1777, 0.4319, 0.9487], ["Mg", 0.7042, 0.0508, 0.5972], ["O", 0.3354, 0.9088, 0.7183], ["Si", 0.4536, 0.1194, 0.6365], ["Si", 0.077, 0.7273, 0.6645], ["Mg", 0.0996, 0.4666, 0.777], ["O", 0.3996, 0.0326, 0.6013], ["O", 0.372, 0.2273, 0.7374], ["Si", 0.9971, 0.7906, 0.5842], ["O", 0.2126, 0.1878, 0.682], ["O", 0.776, 0.7457, 0.6838], ["Si", 0.4748, 0.0501, 0.5579], ["O", 0.7752, 0.2633, 0.4984], ["O", 0.8119, 0.0268, 0.6384], ["Si", 0.4805, 0.1629, 0.759], ["Si", 0.0944, 0.1951, 0.6585], ["O", 0.3848, 0.0253, 0.5219], ["O", 0.0313, 0.5639, 0.9], ["O", 0.1502, 0.125, 0.9774], ["Si", 0.718, 0.2644, 0.9558], ["O", 0.5766, 0.9576, 0.5678], ["Si", 0.8906, 0.0556, 0.8403], ["Si", 0.0023, 0.013, 0.5287], ["Mg", 0.3521, 0.8854, 0.7769], ["Si", 0.7306, 0.4616, 0.6155], ["O", 0.025, 0.9526, 0.4847], ["Mg", 0.6689, 0.692, 0.8882], ["O", 0.8431, 0.029, 0.7187], ["O", 0.5166, 0.7679, 0.9553], ["O", 0.1369, 0.0369, 0.7528], ["Mg", 0.9052, 0.3073, 0.8265], ["O", 0.7452, 0.126, 0.9595], ["Mg", 0.536, 0.1214, 0.9191], ["O", 0.2236, 0.367, 0.8044], ["O", 0.6421, 0.5893, 0.9813], ["O", 0.2364, 0.7615, 0.7708], ["O", 0.6792, 0.4592, 0.5684], ["O", 0.5337, 0.1014, 0.4586], ["O", 0.8695, 0.7702, 0.6055], ["O", 0.3111, 0.2951, 0.4759], ["O", 0.3889, 0.8853, 0.4513], ["O", 0.2355, 0.2338, 0.8724], ["O", 0.6089, 0.1895, 0.8725], ["O", 0.7524, 0.8345, 0.7704], ["Si", 0.4072, 0.7532, 0.8678], ["O", 0.3323, 0.6215, 0.6068], ["Si", 0.9617, 0.6823, 0.9101], ["Mg", 0.6078, 0.7464, 0.691], ["Si", 0.5508, 0.4807, 0.5477], ["O", 0.5004, 0.4033, 0.7079], ["O", 0.9325, 0.099, 0.8826], ["Mg", 0.2983, 0.3515, 0.9186], ["Mg", 0.0287, 0.4043, 0.9188], ["O", 0.5048, 0.6121, 0.5534], ["O", 0.4192, 0.6041, 0.6779], ["Si", 0.3021, 0.5784, 0.652], ["O", 0.5669, 0.8943, 0.7198], ["Mg", 0.4617, 0.8585, 0.599], ["O", 0.916, 0.3868, 0.4546], ["Mg", 0.3456, 0.3174, 0.6861], ["Si", 0.4585, 0.5055, 0.8653], ["O", 0.1039, 0.185, 0.6101], ["O", 0.0482, 0.3585, 0.8604], ["O", 0.446, 0.5085, 0.8177], ["Si", 0.7129, 0.8758, 0.815], ["Mg", 0.9695, 0.8325, 0.8354], ["Mg", 0.2808, 0.0774, 0.7196], ["O", 0.0875, 0.9242, 0.958], ["Si", 0.2709, 0.0905, 0.8697], ["O", 0.5528, 0.451, 0.4988], ["O", 0.4058, 0.0925, 0.8782], ["O", 0.3553, 0.5178, 0.748], ["O", 0.9913, 0.708, 0.958], ["Mg", 0.0104, 0.9655, 0.7195], ["O", 0.4292, 0.0446, 0.778], ["O", 0.2777, 0.7292, 0.8846], ["Mg", 0.2325, 0.4176, 0.51], ["Si", 0.8983, 0.3532, 0.666], ["O", 0.4966, 0.6402, 0.88], ["Mg", 0.1842, 0.5889, 0.8725], ["O", 0.3959, 0.2441, 0.6348], ["O", 0.0339, 0.7833, 0.8853], ["Mg", 0.1774, 0.8517, 0.9112], ["O", 0.5119, 0.2456, 0.7982], ["Si", 0.4657, 0.5358, 0.7182], ["Si", 0.6615, 0.319, 0.873], ["Si", 0.0911, 0.2269, 0.5639], ["Mg", 0.3897, 0.3769, 0.7824], ["Si", 0.8394, 0.2111, 0.5387], ["Mg", 0.3285, 0.8764, 0.5097], ["O", 0.8344, 0.1509, 0.8114], ["O", 0.8271, 0.679, 0.9007], ["O", 0.8248, 0.9257, 0.8424], ["O", 0.5119, 0.1809, 0.5491], ["O", 0.4638, 0.3949, 0.5701], ["O", 0.3712, 0.3565, 0.9748], ["O", 0.4117, 0.7717, 0.8202], ["Mg", 0.6923, 0.2465, 0.7879], ["Si", 0.8391, 0.4485, 0.7488], ["Mg", 0.3396, 0.6313, 0.7917], ["O", 0.0321, 0.3185, 0.6664], ["O", 0.6324, 0.6458, 0.4584], ["Si", 0.119, 0.0654, 0.799], ["O", 0.6448, 0.3796, 0.6401], ["O", 0.0723, 0.6004, 0.7436], ["O", 0.1938, 0.3209, 0.5568], ["O", 0.9624, 0.6411, 0.6605], ["Mg", 0.5919, 0.2753, 0.5926], ["O", 0.559, 0.4176, 0.8811], ["O", 0.4315, 0.0552, 0.6792], ["O", 0.9623, 0.2751, 0.5511], ["O", 0.6691, 0.7547, 0.8342], ["O", 0.0063, 0.0932, 0.6751], ["O", 0.0882, 0.797, 0.622], ["O", 0.7454, 0.2043, 0.5732], ["O", 0.0324, 0.6985, 0.5514], ["O", 0.3085, 0.8869, 0.9558], ["O", 0.1035, 0.1079, 0.5373], ["Si", 0.1191, 0.6912, 0.7771], ["O", 0.4826, 0.8341, 0.6549], ["Mg", 0.6811, 0.6717, 0.7761], ["O", 0.5723, 0.258, 0.9579], ["O", 0.3686, 0.7846, 0.5561], ["O", 0.2839, 0.5718, 0.5314], ["Mg", 0.5184, 0.0919, 0.8324], ["O", 0.7389, 0.3501, 0.8349], ["O", 0.1629, 0.5982, 0.8136], ["Mg", 0.1383, 0.6518, 0.5125], ["O", 0.1943, 0.6523, 0.6692], ["O", 0.1456, 0.1302, 0.4503], ["O", 0.999, 0.2591, 0.9482], ["Mg", 0.3213, 0.3558, 0.5991], ["O", 0.7421, 0.5958, 0.6284], ["O", 0.8226, 0.2345, 0.6772], ["O", 0.7474, 0.3211, 0.9125], ["O", 0.2392, 0.0422, 0.8241], ["O", 0.0843, 0.1973, 0.8107], ["Mg", 0.92, 0.699, 0.7318], ["O", 0.7281, 0.3637, 0.7486], ["O", 0.9971, 0.9187, 0.5634], ["O", 0.8786, 0.0788, 0.5267], ["O", 0.2818, 0.4407, 0.6496], ["O", 0.8762, 0.4464, 0.7009], ["Mg", 0.6458, 0.3145, 0.6974], ["O", 0.0096, 0.9944, 0.8175]]}, "structure_after_r2scan": {"lattice_angstrom": [[11.592, 0.0, 0.0], [0.0, 11.592, 0.0], [0.0, 0.0, 33.281]], "sites_fractional": [["Ge", 0.0465, 0.0182, 0.4353], ["Ge", 0.2369, 0.2403, 0.4313], ["Ge", 0.0143, 0.4875, 0.4355], ["Ge", 0.2743, 0.7842, 0.4323], ["Ge", 0.4968, 0.9857, 0.4301], ["Ge", 0.7941, 0.2883, 0.4454], ["Ge", 0.5485, 0.5127, 0.4482], ["Ge", 0.7291, 0.7555, 0.4595], ["Ge", 0.1274, 0.3729, 0.3869], ["Sn", 0.3815, 0.1308, 0.3854], ["Ge", 0.1358, 0.8811, 0.3881], ["Sn", 0.3854, 0.6114, 0.4002], ["Ge", 0.6469, 0.3832, 0.3985], ["Sn", 0.8735, 0.1202, 0.3993], ["Ge", 0.6389, 0.8585, 0.3931], ["Sn", 0.8722, 0.6483, 0.4008], ["Ge", 0.9977, 0.2475, 0.3489], ["Ge", 0.2498, 0.0004, 0.3445], ["Ge", 0.0047, 0.7547, 0.3492], ["Ge", 0.2525, 0.4991, 0.3486], ["Ge", 0.5195, 0.2676, 0.3495], ["Ge", 0.7452, 0.9955, 0.35], ["Ge", 0.5035, 0.7486, 0.3504], ["Ge", 0.7578, 0.5071, 0.3513], ["Ge", 0.125, 0.125, 0.3062], ["Ge", 0.375, 0.375, 0.3062], ["Ge", 0.125, 0.625, 0.3062], ["Ge", 0.375, 0.875, 0.3062], ["Ge", 0.625, 0.125, 0.3062], ["Ge", 0.875, 0.375, 0.3062], ["Ge", 0.625, 0.625, 0.3062], ["Ge", 0.875, 0.875, 0.3062], ["Ge", 0.0041, 0.9959, 0.2641], ["Ge", 0.2459, 0.2541, 0.2641], ["Ge", 0.0041, 0.4959, 0.2641], ["Ge", 0.2459, 0.7541, 0.2641], ["Ge", 0.5041, 0.9959, 0.2641], ["Ge", 0.7459, 0.2541, 0.2641], ["Ge", 0.5041, 0.4959, 0.2641], ["Ge", 0.7459, 0.7541, 0.2641], ["Ge", 0.125, 0.375, 0.2191], ["Sn", 0.375, 0.125, 0.2191], ["Ge", 0.125, 0.875, 0.2191], ["Sn", 0.375, 0.625, 0.2191], ["Ge", 0.625, 0.375, 0.2191], ["Sn", 0.875, 0.125, 0.2191], ["Ge", 0.625, 0.875, 0.2191], ["Sn", 0.875, 0.625, 0.2191], ["Ge", 0.0041, 0.2541, 0.1742], ["Ge", 0.2459, 0.9959, 0.1742], ["Ge", 0.0041, 0.7541, 0.1742], ["Ge", 0.2459, 0.4959, 0.1742], ["Ge", 0.5041, 0.2541, 0.1742], ["Ge", 0.7459, 0.9959, 0.1742], ["Ge", 0.5041, 0.7541, 0.1742], ["Ge", 0.7459, 0.4959, 0.1742], ["Ge", 0.125, 0.125, 0.1321], ["Ge", 0.375, 0.375, 0.1321], ["Ge", 0.125, 0.625, 0.1321], ["Ge", 0.375, 0.875, 0.1321], ["Ge", 0.625, 0.125, 0.1321], ["Ge", 0.875, 0.375, 0.1321], ["Ge", 0.625, 0.625, 0.1321], ["Ge", 0.875, 0.875, 0.1321], ["Ge", 0.9999, 0.0016, 0.0919], ["Ge", 0.258, 0.2384, 0.0883], ["Ge", 0.0018, 0.4985, 0.0877], ["Ge", 0.2414, 0.7527, 0.0875], ["Ge", 0.5046, 0.993, 0.0872], ["Ge", 0.7409, 0.2582, 0.0909], ["Ge", 0.4845, 0.5088, 0.0926], ["Ge", 0.7568, 0.7477, 0.0882], ["Ge", 0.1283, 0.3622, 0.0487], ["Sn", 0.3694, 0.0992, 0.035], ["Ge", 0.1097, 0.8769, 0.0468], ["Sn", 0.3619, 0.621, 0.0374], ["Ge", 0.603, 0.382, 0.0541], ["Sn", 0.8831, 0.1397, 0.046], ["Ge", 0.6355, 0.8733, 0.044], ["Sn", 0.8924, 0.6359, 0.0361], ["Ge", 0.0386, 0.2334, 0.9976], ["Ge", 0.2015, 0.9854, 0.991], ["Ge", 0.9759, 0.8319, 0.9875], ["Ge", 0.2477, 0.4494, 0.9965], ["Ge", 0.4804, 0.2773, 0.0044], ["Ge", 0.7604, 0.0114, 0.9999], ["Ge", 0.5457, 0.7123, 0.0042], ["Ge", 0.7248, 0.4968, 0.0123], ["Mg", 0.4317, 0.1905, 0.4943], ["O", 0.8452, 0.9068, 0.9742], ["O", 0.8501, 0.4138, 0.6187], ["O", 0.1058, 0.513, 0.4765], ["O", 0.0033, 0.7678, 0.7823], ["O", 0.5783, 0.1378, 0.6265], ["Mg", 0.0265, 0.0938, 0.9244], ["O", 0.4464, 0.8707, 0.8944], ["Mg", 0.6813, 0.9872, 0.7323], ["O", 0.0342, 0.8185, 0.698], ["Si", 0.8544, 0.0994, 0.6706], ["O", 0.5526, 0.6323, 0.7316], ["O", 0.4994, 0.0053, 0.9568], ["O", 0.766, 0.3611, 0.9864], ["O", 0.2088, 0.7765, 0.4794], ["O", 0.3301, 0.4826, 0.8863], ["Si", 0.8138, 0.7014, 0.6411], ["O", 0.6072, 0.9814, 0.8204], ["O", 0.81, 0.5908, 0.7532], ["O", 0.933, 0.4049, 0.7756], ["Si", 0.4316, 0.9253, 0.6899], ["O", 0.1686, 0.0272, 0.8977], ["O", 0.5997, 0.1568, 0.7354], ["Si", 0.1395, 0.3004, 0.837], ["Si", 0.4342, 0.8914, 0.9432], ["Si", 0.3592, 0.649, 0.5575], ["O", 0.1729, 0.4314, 0.9506], ["Mg", 0.6937, 0.0531, 0.594], ["O", 0.317, 0.9212, 0.7166], ["Si", 0.4429, 0.125, 0.6333], ["Si", 0.0616, 0.738, 0.6594], ["Mg", 0.0929, 0.47, 0.7764], ["O", 0.3879, 0.0399, 0.5979], ["O", 0.3655, 0.234, 0.7357], ["Si", 0.9754, 0.7976, 0.5791], ["O", 0.203, 0.2006, 0.6808], ["O", 0.7435, 0.7621, 0.6765], ["Si", 0.4647, 0.0553, 0.5547], ["O", 0.7657, 0.2804, 0.497], ["O", 0.8075, 0.032, 0.6335], ["Si", 0.4727, 0.1675, 0.7574], ["Si", 0.0886, 0.2025, 0.6549], ["O", 0.3743, 0.0334, 0.5187], ["O", 0.0337, 0.5677, 0.8993], ["O", 0.1449, 0.1304, 0.9777], ["Si", 0.713, 0.266, 0.956], ["O", 0.5644, 0.9606, 0.5648], ["Si", 0.8782, 0.0568, 0.8382], ["Si", 0.9889, 0.0177, 0.5243], ["Mg", 0.3511, 0.8907, 0.7745], ["Si", 0.7196, 0.4656, 0.612], ["O", 0.02, 0.9518, 0.4821], ["Mg", 0.6712, 0.675, 0.88], ["O", 0.8363, 0.0348, 0.7135], ["O", 0.4925, 0.7727, 0.9593], ["O", 0.1241, 0.0487, 0.7514], ["Mg", 0.8964, 0.3088, 0.824], ["O", 0.7454, 0.1293, 0.9622], ["Mg", 0.5218, 0.1246, 0.9187], ["O", 0.2141, 0.3698, 0.8047], ["O", 0.6321, 0.5959, 0.9841], ["O", 0.2381, 0.7637, 0.7686], ["O", 0.6667, 0.4618, 0.5651], ["O", 0.5373, 0.1001, 0.4599], ["O", 0.8493, 0.7711, 0.6002], ["O", 0.3068, 0.2998, 0.4738], ["O", 0.3858, 0.8863, 0.4504], ["O", 0.2204, 0.2396, 0.873], ["O", 0.5883, 0.2025, 0.8729], ["O", 0.7303, 0.8559, 0.7673], ["Si", 0.4003, 0.7615, 0.8681], ["O", 0.3316, 0.6281, 0.6044], ["Si", 0.959, 0.684, 0.9076], ["Mg", 0.5777, 0.7483, 0.6855], ["Si", 0.5382, 0.4817, 0.5443], ["O", 0.4914, 0.4107, 0.7033], ["O", 0.9173, 0.1009, 0.881], ["Mg", 0.2938, 0.3539, 0.9194], ["Mg", 0.0237, 0.4087, 0.9184], ["O", 0.4944, 0.6146, 0.5478], ["O", 0.401, 0.6135, 0.6776], ["Si", 0.2897, 0.5855, 0.6485], ["O", 0.5455, 0.8983, 0.7164], ["Mg", 0.4458, 0.8648, 0.5956], ["O", 0.9183, 0.3762, 0.449], ["Mg", 0.3382, 0.3241, 0.6833], ["Si", 0.4536, 0.5128, 0.8658], ["O", 0.1045, 0.1866, 0.6071], ["O", 0.0355, 0.3641, 0.8598], ["O", 0.4369, 0.5119, 0.8184], ["Si", 0.6964, 0.8807, 0.8141], ["Mg", 0.9594, 0.8335, 0.8315], ["Mg", 0.268, 0.0895, 0.7184], ["O", 0.0727, 0.9297, 0.9588], ["Si", 0.2548, 0.0965, 0.8697], ["O", 0.5376, 0.4447, 0.4959], ["O", 0.3892, 0.0985, 0.8794], ["O", 0.3492, 0.5188, 0.7477], ["O", 0.9907, 0.7123, 0.9551], ["Mg", 0.0031, 0.9735, 0.7165], ["O", 0.4205, 0.0514, 0.7772], ["O", 0.2707, 0.7352, 0.8847], ["Mg", 0.2256, 0.4214, 0.5075], ["Si", 0.8898, 0.3585, 0.6613], ["O", 0.4905, 0.6484, 0.8795], ["Mg", 0.1823, 0.5937, 0.871], ["O", 0.3868, 0.2502, 0.6319], ["O", 0.0246, 0.7872, 0.8821], ["Mg", 0.1641, 0.8569, 0.9103], ["O", 0.5044, 0.2511, 0.7965], ["Si", 0.454, 0.5401, 0.716], ["Si", 0.654, 0.3252, 0.8728], ["Si", 0.084, 0.2275, 0.5609], ["Mg", 0.3803, 0.3803, 0.7826], ["Si", 0.8312, 0.2169, 0.5351], ["Mg", 0.3149, 0.8848, 0.5074], ["O", 0.8219, 0.1521, 0.8091], ["O", 0.8244, 0.6715, 0.8988], ["O", 0.815, 0.9265, 0.8391], ["O", 0.5055, 0.1853, 0.547], ["O", 0.4513, 0.3989, 0.5676], ["O", 0.3668, 0.3558, 0.9769], ["O", 0.4053, 0.7794, 0.8205], ["Mg", 0.6836, 0.2522, 0.7857], ["Si", 0.8318, 0.4535, 0.7452], ["Mg", 0.3401, 0.6365, 0.7909], ["O", 0.0237, 0.3252, 0.6602], ["O", 0.6336, 0.6344, 0.4592], ["Si", 0.1064, 0.0732, 0.7979], ["O", 0.6368, 0.3813, 0.6369], ["O", 0.0766, 0.6015, 0.7414], ["O", 0.1853, 0.3222, 0.5532], ["O", 0.9405, 0.6579, 0.6601], ["Mg", 0.5854, 0.2783, 0.5898], ["O", 0.5626, 0.4345, 0.8812], ["O", 0.4175, 0.0626, 0.6761], ["O", 0.9544, 0.2761, 0.5499], ["O", 0.6718, 0.7476, 0.8285], ["O", 0.001, 0.1003, 0.6713], ["O", 0.0658, 0.807, 0.6171], ["O", 0.7388, 0.2043, 0.57], ["O", 0.016, 0.7073, 0.5465], ["O", 0.2941, 0.8983, 0.9554], ["O", 0.093, 0.1072, 0.5351], ["Si", 0.1209, 0.694, 0.775], ["O", 0.4562, 0.8406, 0.6518], ["Mg", 0.6784, 0.6853, 0.7687], ["O", 0.5675, 0.2572, 0.9589], ["O", 0.3568, 0.7885, 0.5525], ["O", 0.2712, 0.5751, 0.53], ["Mg", 0.5009, 0.1011, 0.8326], ["O", 0.7313, 0.3514, 0.8342], ["O", 0.1604, 0.6031, 0.8123], ["Mg", 0.1276, 0.6557, 0.5102], ["O", 0.1766, 0.6586, 0.6619], ["O", 0.1422, 0.1314, 0.4492], ["O", 0.9905, 0.2628, 0.9483], ["Mg", 0.309, 0.3596, 0.5963], ["O", 0.7265, 0.5982, 0.6262], ["O", 0.8158, 0.2394, 0.6727], ["O", 0.7403, 0.319, 0.9121], ["O", 0.2264, 0.0533, 0.8234], ["O", 0.0686, 0.2042, 0.8105], ["Mg", 0.9322, 0.6923, 0.7281], ["O", 0.7195, 0.3703, 0.7461], ["O", 0.9677, 0.9262, 0.5592], ["O", 0.8706, 0.0903, 0.5173], ["O", 0.2713, 0.4478, 0.6468], ["O", 0.8708, 0.4483, 0.6976], ["Mg", 0.6369, 0.3205, 0.6944], ["O", 0.9994, 0.9983, 0.8159]]}, "definitions": "The barrier for holes is the channel's valence edge less the insulator's, and that for electrons is the insulator's conduction edge less the channel's. By our own rule, the glass's valence edge passes over one filled level for every 20 anions, which in oxides usually puts it 0.2 to 0.7 eV under the highest, and with nitrogen can put it further. Its conduction edge passes over up to as many empty levels that are spread over fewer than ten atoms.", "notes_on_the_results": {"caveats": ["The channel has next to no gap in this calculation, and any that the real one has would lower the barrier for electrons."]}, "run_times": ["r²SCAN and HSE06 on the channel's crystal in our DFT code (8 atoms): 55 s on 16 vCPUs (Intel Xeon).", "melt, quench and vibrations of the glass with PET-MAD, 6 runs (120 atoms): 3,242 to 4,259 s each on 4 vCPUs (AMD EPYC).", "r²SCAN relaxation of the glass in our DFT code, 6 runs (120 atoms): 161 to 710 s each on 16 vCPUs (Intel Xeon).", "levels of the glass in our DFT code, once with HSE06 and twice with dielectric-dependent PBE0, 6 runs (120 atoms): 285 to 844 s each on 16 vCPUs (AMD EPYC, Intel Xeon).", "melt and quench of the insulator on the channel with PET-MAD, 10 runs (259 atoms): 1,016 to 1,656 s each on 16 vCPUs (AMD EPYC).", "r²SCAN relaxation of the stack in our DFT code, 10 runs (259 atoms): 258 to 448 s each on 16 vCPUs (AMD EPYC, Intel Xeon)."]}